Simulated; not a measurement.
{"formula": "MgGaON", "space_group": "Pca2_1", "property": "Pockels effect", "method": {"name": "r²SCAN perturbation theory for χ⁽²⁾, the Raman tensors, the Born charges and the vibrations at Γ, in a clamped cell at 0 K and at low optical frequency", "program": "The DFT code, with our own scripts for combining those by Veithen, Gonze and Ghosez's formula", "known_error": "In our tests on ten bulk crystals with gaps over 1.5 eV in r²SCAN, a main entry was typically 16% from the measured one and 0.6 to 1.3 times it, but three or four times off against films of AlN and GaN, and other entries were rougher."}, "notes": ["r is in Voigt's notation, with x, y and z along a, b and c. Symmetry gives the entries that aren't listed, and all change sign in the inverted crystal.", "Each largest value is over all polarisations of the light and directions of the field. The field's sense, which isn't given, is the one that makes r positive, and its parts' signs follow that.", "A field E changes the refractive index n by −n³rE/2.", "The remaining notes are on the crystal's structure and ground state.", "The gap in r²SCAN is typically 20 to 30% too narrow, by our tests."], "values": {"largest_r_pm_per_V": 1.23, "largest_n3r_pm_per_V": 10.7, "largest_n3r_over_the_permittivity_along_the_field_pm_per_V": 1.29, "of_the_largest_r": {"light_polarised": "along c", "field": "along c", "electrons_part_pm_per_V": -0.13, "ions_part_pm_per_V": 1.36, "clamped_permittivity_along_the_field": 8.28, "vibrations_that_give_most": [{"frequency_cm-1": 583, "part_pm_per_V": 0.7, "kinetic_energy": "73% on N"}, {"frequency_cm-1": 460, "part_pm_per_V": 0.52, "kinetic_energy": "64% on O and 33% on Mg"}, {"frequency_cm-1": 612, "part_pm_per_V": 0.25, "kinetic_energy": "78% on N"}]}, "r_pm_per_V": {"r33": -1.23, "r13": 0.87, "r23": 0.8, "r51": 0.64, "r42": 0.6}, "electrons_parts_pm_per_V": {"r33": 0.13, "r13": 0.05, "r23": 0.08, "r51": 0.05, "r42": 0.07}, "ions_parts_pm_per_V": {"r33": -1.36, "r13": 0.82, "r23": 0.72, "r51": 0.58, "r42": 0.53}, "refractive_indices_for_light_polarised": {"along a": 2.02, "along b": 1.944, "along c": 2.056}}, "structure": {"cell": {"a": 5.605, "b": 6.443, "c": 5.193}, "sites": [["Mg", "4a", 0.0857, 0.1283, 0], ["Ga", "4a", 0.0879, 0.6137, 0.007], ["O", "4a", 0.0744, 0.131, 0.6138], ["N", "4a", 0.0921, 0.6186, 0.6375]], "relaxed_in": "r²SCAN", "starting_structure": "a calculated one from the Open Quantum Materials Database"}, "ground_state": {"method": "r²SCAN", "program": "dft", "energy_above_hull_meV_per_atom": 131, "magnetic_order": "none"}, "notes_on_the_results": {"notes": ["The electrons' response keeps r²SCAN's own gap, which is about 2.6 eV on its k-mesh, though a mesh can miss the band edges. The cell is clamped, as above its acoustic resonances, so the part that a piezoelectric strain adds is left out.", "The product n³r is largest for about the same light and field as r.", "The ratio of n³r to the clamped permittivity along the field is largest for about the same light and field as r."]}, "run_times": {"this_property": ["r²SCAN DFPT Raman tensors and χ⁽²⁾ with their ground state (16 atoms, 80 k-points, 210-point k-mesh for the density and further k-points of its own for the field's response): 2.1 min on 16 vCPUs (AMD EPYC).", "r²SCAN DFPT Γ-point phonons, permittivity and Born charges with their ground state (16 atoms, 96 k-points, further k-points of its own for the field's response): 57 s on 16 vCPUs (AMD EPYC).", "Together these used 49 vCPU-minutes."]}}